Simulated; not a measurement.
{"formula": "SrIrPdSi2", "space_group": "I-4m2", "property": "plasma frequency and Fermi velocity", "method": {"name": "r²SCAN", "program": "The DFT code and BoltzTraP2 26.3.1", "known_error": "In our tests on 28 metals, its plasma frequencies missed the measured ones by 13% in the median and were mostly too high, most of all in the magnets Fe and FeSn, at 1.7 and 2.6 times the measured."}, "notes": ["BoltzTraP2 interpolated the bands from 210 irreducible k-points. The sums over the Fermi surface are at 300 K, without spin–orbit coupling. The plasma frequency is Drude's, unscreened. All electrons are taken to have one mean free path λ, which isn't calculated. Correlations that make electrons heavier are left out."], "values": {"plasma_frequency_eV": 4.54, "rms_fermi_velocity_1e5_m_per_s": 5.0, "resistivity_times_mean_free_path_1e-16_ohm_m2": 12.9, "lowest_plasma_frequency_eV": 4.08, "highest_plasma_frequency_eV": 4.75, "resistivity_times_mean_free_path_along_best_axis_1e-16_ohm_m2": 11.2, "resistivity_times_mean_free_path_along_worst_axis_1e-16_ohm_m2": 18.5}, "structure": {"cell": {"a": 4.183, "c": 10.357}, "sites": [["Sr", "2a", 0, 0, 0], ["Ir", "2c", 0, 0.5, 0.25], ["Pd", "2d", 0, 0.5, 0.75], ["Si", "4e", 0, 0, 0.3698]], "relaxed_in": "r²SCAN", "starting_structure": "a calculated one from the Open Quantum Materials Database"}, "ground_state": {"method": "r²SCAN", "program": "dft", "energy_above_hull_meV_per_atom": 52, "magnetic_order": "none"}, "notes_on_the_results": {"notes": ["The plasma frequency is 4.75 eV in the ab plane and 4.08 along c, with a root mean square of 4.54. On their own k-mesh, these sums have 0.57 states per eV and atom at the Fermi level.", "The resistivity times λ is 11.2 × 10⁻¹⁶ Ω m² in the ab plane and 18.5 along c, with a harmonic mean of 12.9."]}, "run_times": {"this_property": ["r²SCAN single point with band energies, 3 runs (5 atoms, 512 k-points): from 14 s (bands at 89 k-points) to 25 s (bands at 320 k-points) on 4 vCPUs (AMD EPYC), summing to 57 s.", "BoltzTraP2, band interpolation and Boltzmann transport, 2 runs (5 atoms, 3 bands): 7 s (89 irreducible k-points) and 8 s (210 irreducible k-points) on 4 vCPUs (AMD EPYC).", "Together these used 4.8 vCPU-minutes."]}}